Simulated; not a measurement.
{"material": "TiMn₂ on ZnO(0001)", "family": "contacts to zinc oxide and gallium oxide", "design": {"semiconductor": "ZnO", "face": "(0001)", "contact": "TiMn2"}, "method": "Our DFT code. The contact is strained by up to 7% to fit the semiconductor's face, in up to eight orientations. For each, the learned potential PET-MAD searches where the two crystals end and how their outer atoms lie. Cells are ranked by its interface energy plus its energy for straining 1 nm of the contact. The lowest four, of those within 0.4 J/m² of the lowest, are relaxed in r²SCAN with PAW at 480 eV. Each alternates semiconductor and contact, with no vacuum and two interfaces, which are searched separately. Unless the face is polar, its barrier is the mean of the two. The electrostatic potential in the semiconductor's middle places the bulk's HSE06 band edges against r²SCAN's Fermi level, and the result is the mean over the cells. A cell's k-mesh is shifted to leave out the zone's centre and its other high-symmetry points, so that r²SCAN's narrow gap holds the Fermi level back less. VASP supplied the edges' small steps from the k-mesh to the true extrema, and the valence edge's rise by spin–orbit coupling.", "check_against_measurements": {"summary": "This method failed its comparison with measurements on such contacts. Against published electron barriers of 28 contacts on ZnO and β-Ga₂O₃, it was 0.57 eV off (root mean square), and 0.28 eV too low on average. The difference between two contacts was 0.75 eV off, which is worse than the 0.25 eV of predicting none, as it makes barriers vary with the metal far more than measured ones do. Compounds and interface energies are unchecked. That comparison came before the search was made to favour stoichiometric faces, and a rerun of most of its cases was still worse than predicting none. The calculated gaps of ZnO and β-Ga₂O₃ are only 2.50 and 4.19 eV, against a measured 3.35 (as quoted in Allen's thesis, University of Canterbury, 2008) and 4.88 (as quoted by Mock et al., Physical Review B 96, 245205, 2017), so hole barriers are probably too low. So these values are this method's, and aren't known to be a real contact's.", "properties": {}}, "no_result": "1 of its 1 cells gave no result, as their electrons didn't reach self-consistency, their distances or energies were impossible, or their runs were lost.", "run_times": ["structure search with the learned potential PET-MAD (214 atoms): 1,080 s on 16 vCPUs (AMD EPYC)."]}